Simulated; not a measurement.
{"molecule": "Rh(C5Me5)(CO)2", "what": "How dicarbonyl(pentamethylcyclopentadienyl)rhodium ionises, takes up an electron and breaks into ions, in the gas", "formula": "C12H15O2Rh", "ligands": {"C5Me5": "pentamethylcyclopentadienyl", "CO": "carbonyl"}, "about": "Each species is calculated as one molecule in vacuum, in its lowest form found. Molecules are chosen to fill series, and some have never been made.", "series": ["The ions of Rh(CO)2X, in the gas", "The ions of Rh(C5Me5)(CO)ₙ, in the gas", "Ions by the loss of X from Rh(CO)2X, in the gas", "Ions by the loss of C5Me5 from Rh(C5Me5)(CO)ₙ, in the gas", "Ions by the loss of CO from Rh(CO)2X, in the gas"], "method": {"program": "PySCF 2.15.1, with density fitting. Our own code converges most of its orbitals, by direct minimisation, moves the atoms, and does some of its sums in a faster order.", "structures": "Relaxed in ωB97X-D3(BJ) and def2-TZVP (def2-SVP on C and H past 12 atoms), with core potentials beyond Kr, and with diffuse s and p functions for an anion. Differences of its forces gave the harmonic vibrations. Hirshfeld's charges and spins rest on spherical, spin-restricted Hartree–Fock atoms in their ground configurations, with fractional fillings.", "search": "A neutral's shapes, conformers and spins were searched with the learned potential OrbMol-v2, and then with DFT. Each ion was relaxed in its likely spins, first in def2-SVP, from the neutral's structure, from forms that the potential proposed and, with up to 8 atoms, from stretched and bent ones. It's the lowest form that any start reached, even if its bonds changed. Other isomers weren't searched for, and may lie lower.", "energies": "Differences of single points on those structures, with all electrons and scalar relativity (X2C), in x2c-TZVPPall with diffuse s, p and d functions (on H, x2c-TZVPall with a diffuse s). Each electronic state is the lowest found in ωB97X-D3(BJ), and the other methods start from it. Open shells are unrestricted, and so is a singlet where that was found to lower it. The main method is ωB97M-V, whose VV10 term is added after convergence, and B2GP-PLYP is a double hybrid. Each species has the spin that is lowest in ωB97M-V, unless all three other functionals put another lower. PBE0, and r²SCAN more so, tend to spread a hole or an extra electron too widely, which makes such ions too stable. An anion counts only if it holds its electron, in ωB97M-V and at its own structure, since the energy of one that doesn't depends on the basis.", "shared_terms": "Every method's value includes the same spin–orbit shift, from two-component X2C with Boettger's screening, in a split-valence basis, with 30% exact and 70% non-collinear Slater exchange, whose spin part is scaled where a transition metal's spin would otherwise change. In tests that scaling itself lowered a state by up to 0.14 eV (2% of an ionisation energy), and which states had it isn't recorded. The shift can also miss much of a degenerate level's lowering, which matters most in small radicals of heavy metals. Adiabatic values and thresholds are for 0 K, with the same unscaled zero-point energies. Vertical ones have none. An affinity is positive where the anion lies below the neutral.", "neutrals_whose_search_was_refined_in_PBE0-D3(BJ)_in_dft": ["Rh(C5Me5)(CO)2", "Rh(CO)2", "C5Me5", "Rh(C5Me5)(CO)", "CO"]}, "checks_against_measurements": ["On 24 measured vertical ionisation energies of transition metals' compounds (d⁰ and d¹⁰ halides and oxides, metallocenes and two carbonyls), ωB97M-V is off by a mean of 0.22 eV (2.3%), which passes the limit of 5% that was set beforehand, as do its trends. It had no case like this one, so this counts as unchecked.", "On 23 measured adiabatic ionisation energies of transition metals' compounds (small oxides, carbonyls, Cp compounds and three monofluorides), ωB97M-V is off by a mean of 0.22 eV (2.9%), which passes the limit of 5% that was set beforehand, as do its trends. It had no case like this one, so this counts as unchecked.", "On 36 measured adiabatic electron affinities of transition metals' compounds (mostly oxides and carbonyls, with only two halides), ωB97M-V is off by a mean of 0.20 eV (9.8%), which passes the limit of 12% that was set beforehand, as do its trends. It had no case like this one, so this counts as unchecked.", "On 14 measured vertical detachment energies (two thirds of them of metal halides' closed-shell anions), ωB97M-V is off by a mean of 0.13 eV (2.7%), but that is too few to judge. It gave no value for 1 more. Its mean signed error is -2.0%, and its largest is 0.22 eV. Its differences between related molecules are 17% off, and 5 of the 5 that are clearly not zero have the right sign. The other methods' mean errors are PBE0-D3(BJ) 11.1% on 14, r²SCAN-D4 15.0% on 14, B2GP-PLYP-D3(BJ) 5.4% on 14, CCSD(T) 1.2% on 14.", "On 16 measured thresholds of dissociative ionisation (of halomethanes, three hydrides and three carbonyls), ωB97M-V is off by a mean of 0.25 eV (2.1%), which passes the limit of 3% that was set beforehand, as do its trends. It had no case like this one, so this counts as unchecked.", "Vertical affinities and the other thresholds have no check of their own."], "check_of_the_search": "120 of these molecules, of up to 25 atoms, were drawn at random and calculated again from other starts, with twice the search. Of 63 main-group ones, 59 kept their ionisation energies and adiabatic affinity within 0.05 eV (about 0.5% of an ionisation energy), and in 1 a value changed by over 0.2 eV or only one search found the ion. Of 57 with a transition metal, 54 kept their ionisation energies and adiabatic affinity within 0.05 eV (about 0.5% of an ionisation energy), and in none a value changed by over 0.2 eV or only one search found the ion.", "check_in_a_second_code": "Psi4 1.11 repeated ωB97M-V's single points for 56 small molecules drawn at random, from its own first guess and with no search for the electronic state. Of 99 adiabatic ionisation energies and affinities, 88 agree within 0.02 eV (about 0.2% of an ionisation energy, or 1% of an affinity), and 9 differ by over 0.1 eV. In 8 of those Psi4's total energies are the higher, as they would be if it stopped in a higher state. The median difference is 0.3 meV. ", "doubts": ["Some of these results are doubtful; see the notes after them."], "ionisation": {"vertical_ionisation_energy": {"eV": {"ωB97M-V": 6.79, "PBE0-D3(BJ)": 6.74, "r²SCAN-D4": 6.7, "B2GP-PLYP-D3(BJ)": 6.83}, "agreement": "They agree on its sign, and span 0.13 eV (2% of ωB97M-V's).", "of_which_eV": {"spin–orbit": 0.0}}, "adiabatic_ionisation_energy": {"eV": {"ωB97M-V": 6.52, "PBE0-D3(BJ)": 6.56, "r²SCAN-D4": 6.59, "B2GP-PLYP-D3(BJ)": 6.67}, "agreement": "They agree on its sign, and span 0.15 eV (2% of ωB97M-V's).", "of_which_eV": {"zero-point": -0.01, "spin–orbit": 0.0}}, "the_ion's_relaxation_from_the_neutral's_structure_in_ωB97M-V_eV": -0.26, "the_orbital_that_is_emptied_in_ωB97M-V": {"percent_on": {"C 2p": 63, "Rh 4d": 20, "O 2p": 8, "H 1s": 6}, "rms_radius_Å": 2.3, "without_that_electron_it_is_a": "doublet"}}, "attachment": {"adiabatic_electron_affinity": {"eV": {"ωB97M-V": 0.27, "PBE0-D3(BJ)": 0.38, "r²SCAN-D4": 0.59, "B2GP-PLYP-D3(BJ)": 0.43}, "agreement": "They agree on its sign, and span 0.32 eV (119% of ωB97M-V's).", "of_which_eV": {"zero-point": 0.15, "spin–orbit": 0.0}}, "anion's_vertical_detachment_energy": {"eV": {"ωB97M-V": 1.05, "PBE0-D3(BJ)": 1.11, "r²SCAN-D4": 1.17, "B2GP-PLYP-D3(BJ)": 1.17}, "agreement": "They agree on its sign, and span 0.12 eV (11% of ωB97M-V's).", "of_which_eV": {"spin–orbit": 0.0}}, "the_extra_electron's_orbital_in_the_relaxed_anion_in_ωB97M-V": {"percent_on": {"C 2p": 41, "Rh 4d": 30, "C 2s": 11, "O 2p": 9, "beyond the free atoms' filled and partly filled shells": 7}, "rms_radius_Å": 2.2, "without_that_electron_it_is_a": "singlet"}, "notes": ["At the neutral's structure, Rh(C5Me5)(CO)2⁻ isn't bound in these calculations, so no vertical affinity is given.", "With its dipole of 3.5 D in ωB97M-V, the neutral may hold an electron very weakly at its own structure, farther out than these bases reach."]}, "breaking": {"a_threshold_is": "The least energy that an electron has to bring, for two parts at rest in their lowest forms. An ion can appear later than that, since no barrier or rate of breaking is calculated, and attachment happens only at the molecule's resonances, which aren't calculated either. A negative threshold means that the step gives out energy. To break a bond into neutrals or an ion pair, an electron usually has to excite the molecule first, which can take several eV more than the energy given. Only the breaks that are listed were calculated, and another, such as one within a ligand or the loss of H2 or HX, may need less.", "breaks": [{"parts": [{"species": "Rh(CO)2", "name": "dicarbonylrhodium", "spins": {"Rh(CO)2": "doublet", "Rh(CO)2⁺": "singlet", "Rh(CO)2⁻": "singlet"}, "in_ωB97M-V_eV": {"adiabatic ionisation energy": 7.66, "adiabatic electron affinity": 1.82}}, {"species": "C5Me5", "name": "pentamethylcyclopentadienyl radical", "spins": {"C5Me5": "doublet", "C5Me5⁺": "triplet", "C5Me5⁻": "singlet"}, "in_ωB97M-V_eV": {"adiabatic ionisation energy": 6.84, "adiabatic electron affinity": 1.26}}], "thresholds": [{"bond dissociation energy at 0 K": "Rh(C5Me5)(CO)2 → Rh(CO)2 + C5Me5", "eV": {"ωB97M-V": 3.66, "PBE0-D3(BJ)": 3.59, "r²SCAN-D4": 3.63, "B2GP-PLYP-D3(BJ)": 4.19}, "agreement": "They agree on its sign, and span 0.60 eV (16% of ωB97M-V's).", "of_which_eV": {"zero-point": -0.19, "spin–orbit": 0.0}}, {"dissociative ionisation": "e⁻ + Rh(C5Me5)(CO)2 → Rh(CO)2⁺ + C5Me5 + 2 e⁻", "eV": {"ωB97M-V": 11.32, "PBE0-D3(BJ)": 11.45, "r²SCAN-D4": 11.63, "B2GP-PLYP-D3(BJ)": 12.17}, "agreement": "They agree on its sign, and span 0.85 eV (8% of ωB97M-V's).", "of_which_eV": {"zero-point": -0.15, "spin–orbit": 0.0}, "dissociation_energy_of_Rh(C5Me5)(CO)2⁺_into_these_in_ωB97M-V_eV": 4.8}, {"dissociative ionisation": "e⁻ + Rh(C5Me5)(CO)2 → Rh(CO)2 + C5Me5⁺ + 2 e⁻", "eV": {"ωB97M-V": 10.5, "PBE0-D3(BJ)": 10.29, "r²SCAN-D4": 10.24, "B2GP-PLYP-D3(BJ)": 10.9}, "agreement": "They agree on its sign, and span 0.66 eV (6% of ωB97M-V's).", "of_which_eV": {"zero-point": -0.17, "spin–orbit": 0.0}, "dissociation_energy_of_Rh(C5Me5)(CO)2⁺_into_these_in_ωB97M-V_eV": 3.98}, {"dissociative attachment": "e⁻ + Rh(C5Me5)(CO)2 → Rh(CO)2⁻ + C5Me5", "eV": {"ωB97M-V": 1.85, "PBE0-D3(BJ)": 1.58, "r²SCAN-D4": 1.4, "B2GP-PLYP-D3(BJ)": 1.66}, "agreement": "They agree on its sign, and span 0.45 eV (24% of ωB97M-V's).", "of_which_eV": {"zero-point": -0.19, "spin–orbit": 0.0}, "dissociation_energy_of_Rh(C5Me5)(CO)2⁻_into_these_in_ωB97M-V_eV": 2.12}, {"dissociative attachment": "e⁻ + Rh(C5Me5)(CO)2 → Rh(CO)2 + C5Me5⁻", "eV": {"ωB97M-V": 2.4, "PBE0-D3(BJ)": 2.4, "r²SCAN-D4": 2.47, "B2GP-PLYP-D3(BJ)": 2.87}, "agreement": "They agree on its sign, and span 0.47 eV (20% of ωB97M-V's).", "of_which_eV": {"zero-point": -0.23, "spin–orbit": 0.0}, "dissociation_energy_of_Rh(C5Me5)(CO)2⁻_into_these_in_ωB97M-V_eV": 2.67}, {"ion pair": "e⁻ + Rh(C5Me5)(CO)2 → Rh(CO)2⁻ + C5Me5⁺ + e⁻", "eV": {"ωB97M-V": 8.69, "PBE0-D3(BJ)": 8.28, "r²SCAN-D4": 8.01, "B2GP-PLYP-D3(BJ)": 8.37}, "agreement": "They agree on its sign, and span 0.68 eV (8% of ωB97M-V's).", "of_which_eV": {"zero-point": -0.17, "spin–orbit": 0.0}}]}, {"parts": [{"species": "Rh(C5Me5)(CO)", "name": "carbonyl(pentamethylcyclopentadienyl)rhodium", "spins": {"Rh(C5Me5)(CO)": "singlet", "Rh(C5Me5)(CO)⁺": "doublet", "Rh(C5Me5)(CO)⁻": "doublet"}, "in_ωB97M-V_eV": {"adiabatic ionisation energy": 5.94, "adiabatic electron affinity": 1.2}}, {"species": "CO", "name": "carbon monoxide", "spins": {"CO": "singlet", "CO⁺": "doublet"}, "in_ωB97M-V_eV": {"adiabatic ionisation energy": 14.21}, "notes": ["No form of CO⁻ was found that holds its electron and lies less than 1 eV above CO, in ωB97X-D3(BJ) and without zero-point energy."]}], "thresholds": [{"bond dissociation energy at 0 K": "Rh(C5Me5)(CO)2 → Rh(C5Me5)(CO) + CO", "eV": {"ωB97M-V": 2.13, "PBE0-D3(BJ)": 2.42, "r²SCAN-D4": 2.56, "B2GP-PLYP-D3(BJ)": 2.49}, "agreement": "They agree on its sign, and span 0.43 eV (20% of ωB97M-V's).", "of_which_eV": {"zero-point": -0.12, "spin–orbit": -0.01}}, {"dissociative ionisation": "e⁻ + Rh(C5Me5)(CO)2 → Rh(C5Me5)(CO)⁺ + CO + 2 e⁻", "eV": {"ωB97M-V": 8.06, "PBE0-D3(BJ)": 8.32, "r²SCAN-D4": 8.47, "B2GP-PLYP-D3(BJ)": 8.55}, "agreement": "They agree on its sign, and span 0.49 eV (6% of ωB97M-V's).", "of_which_eV": {"zero-point": -0.11, "spin–orbit": -0.01}, "dissociation_energy_of_Rh(C5Me5)(CO)2⁺_into_these_in_ωB97M-V_eV": 1.54}, {"dissociative ionisation": "e⁻ + Rh(C5Me5)(CO)2 → Rh(C5Me5)(CO) + CO⁺ + 2 e⁻", "eV": {"ωB97M-V": 16.34, "PBE0-D3(BJ)": 16.4, "r²SCAN-D4": 16.39, "B2GP-PLYP-D3(BJ)": 16.51}, "agreement": "They agree on its sign, and span 0.17 eV (1% of ωB97M-V's).", "of_which_eV": {"zero-point": -0.11, "spin–orbit": -0.01}, "dissociation_energy_of_Rh(C5Me5)(CO)2⁺_into_these_in_ωB97M-V_eV": 9.82}, {"dissociative attachment": "e⁻ + Rh(C5Me5)(CO)2 → Rh(C5Me5)(CO)⁻ + CO", "eV": {"ωB97M-V": 0.93, "PBE0-D3(BJ)": 1.18, "r²SCAN-D4": 1.19, "B2GP-PLYP-D3(BJ)": 1.17}, "agreement": "They agree on its sign, and span 0.26 eV (28% of ωB97M-V's).", "of_which_eV": {"zero-point": -0.19, "spin–orbit": -0.01}, "dissociation_energy_of_Rh(C5Me5)(CO)2⁻_into_these_in_ωB97M-V_eV": 1.2}, {"ion pair": "e⁻ + Rh(C5Me5)(CO)2 → Rh(C5Me5)(CO)⁻ + CO⁺ + e⁻", "eV": {"ωB97M-V": 15.14, "PBE0-D3(BJ)": 15.15, "r²SCAN-D4": 15.03, "B2GP-PLYP-D3(BJ)": 15.19}, "agreement": "They agree on its sign, and span 0.16 eV (1% of ωB97M-V's).", "of_which_eV": {"zero-point": -0.19, "spin–orbit": -0.01}}]}], "notes": ["In ωB97M-V the lowest dissociative ionisation here is e⁻ + Rh(C5Me5)(CO)2 → Rh(C5Me5)(CO)⁺ + CO + 2 e⁻, at 8.06 eV. It's the lowest in the other methods too.", "In ωB97M-V the lowest dissociative attachment here is e⁻ + Rh(C5Me5)(CO)2 → Rh(C5Me5)(CO)⁻ + CO, at 0.93 eV. It's the lowest in the other methods too."]}, "structures": [{"species": "Rh(C5Me5)(CO)2", "spin": "singlet", "in_ωB97X-D3(BJ)": {"parts": [{"part": "Rh", "count": 1, "Hirshfeld_charge_e": 0.21}, {"part": "C5Me5", "count": 1, "distances_Å": {"Rh–C": [2.209, 2.211, 2.273, 2.28, 2.28]}, "Hirshfeld_charge_e": -0.02}, {"part": "CO", "count": 2, "distances_Å": {"Rh–C": 1.867}, "Hirshfeld_charge_e": -0.09}], "angles_degrees": {"C–Rh–C": [92], "C–Rh–C5Me5": [134]}, "zero_point_energy_eV": 6.558, "atoms_Å": "Rh 0.000 0.000 0.000; C 1.167 -2.603 -1.846; C 0.593 -2.135 -0.541; C 1.307 -1.763 0.617; C 2.797 -1.758 0.797; C 0.334 -1.432 1.651; C 0.677 -1.081 3.071; C -0.979 -1.699 1.150; C -2.263 -1.646 1.925; C -0.829 -2.034 -0.234; C -1.937 -2.433 -1.167; H 0.549 -2.282 -2.696; H 2.180 -2.208 -2.002; H 1.226 -3.705 -1.874; H 3.143 -2.712 1.231; H 3.316 -1.617 -0.162; H 3.118 -0.952 1.471; H 0.835 -1.995 3.669; H 1.599 -0.484 3.126; H -0.127 -0.502 3.546; H -3.110 -1.371 1.280; H -2.491 -2.627 2.378; H -2.211 -0.907 2.737; H -2.877 -1.923 -0.913; H -2.116 -3.520 -1.112; H -1.693 -2.187 -2.210; C -0.730 0.884 -1.473; O -1.193 1.399 -2.387; C 0.656 1.592 0.723; O 1.067 2.554 1.191"}}, {"species": "Rh(C5Me5)(CO)2⁺", "spin": "doublet", "⟨S²⟩_in_ωB97M-V": 0.76, "starts_relaxed": {"by the learned potential": 26, "by DFT": 3}, "in_ωB97X-D3(BJ)": {"parts": [{"part": "Rh", "count": 1, "Hirshfeld_charge_e": 0.32, "Hirshfeld_spin": 0.43}, {"part": "C5Me5", "count": 1, "distances_Å": {"Rh–C": [2.179, 2.18, 2.221, 2.221, 2.242]}, "Hirshfeld_charge_e": 0.51, "Hirshfeld_spin": 0.42}, {"part": "CO", "count": 2, "distances_Å": {"Rh–C": 1.954}, "Hirshfeld_charge_e": 0.08, "Hirshfeld_spin": 0.07}], "angles_degrees": {"C–Rh–C": [97], "C–Rh–C5Me5": [130]}, "zero_point_energy_eV": 6.55, "atoms_Å": "Rh 0.000 0.000 0.000; C 0.695 -2.944 -1.415; C 0.145 -2.204 -0.237; C 0.871 -1.818 0.932; C 2.318 -2.082 1.201; C -0.059 -1.169 1.838; C 0.264 -0.693 3.224; C -1.374 -1.243 1.262; C -2.644 -0.783 1.899; C -1.236 -1.795 -0.059; C -2.361 -2.088 -1.006; H 0.143 -2.711 -2.335; H 1.757 -2.717 -1.577; H 0.605 -4.029 -1.239; H 2.426 -3.061 1.697; H 2.905 -2.109 0.273; H 2.753 -1.325 1.867; H 0.130 -1.520 3.940; H 1.304 -0.349 3.303; H -0.396 0.128 3.532; H -3.376 -0.449 1.151; H -3.097 -1.618 2.459; H -2.469 0.036 2.609; H -3.162 -1.340 -0.926; H -2.795 -3.073 -0.772; H -2.018 -2.114 -2.049; C -0.228 0.599 -1.846; O -0.357 0.873 -2.934; C 1.244 1.396 0.567; O 2.001 2.151 0.934"}}, {"species": "Rh(C5Me5)(CO)2⁻", "spin": "doublet", "⟨S²⟩_in_ωB97M-V": 0.76, "starts_relaxed": {"by the learned potential": 22, "by DFT": 2}, "in_ωB97X-D3(BJ)": {"parts": [{"part": "Rh", "count": 1, "Hirshfeld_charge_e": 0.19, "Hirshfeld_spin": 0.41}, {"part": "C5Me5", "count": 1, "distances_Å": {"Rh–C": [2.415, 2.433, 2.485, 2.503, 2.547]}, "Hirshfeld_charge_e": -0.59, "Hirshfeld_spin": 0.25}, {"part": "CO", "count": 1, "distances_Å": {"Rh–C": 1.865}, "Hirshfeld_charge_e": -0.31, "Hirshfeld_spin": 0.23}, {"part": "CO", "count": 1, "distances_Å": {"Rh–C": 1.834}, "Hirshfeld_charge_e": -0.29, "Hirshfeld_spin": 0.1}], "angles_degrees": {"C–Rh–C": [96], "C–Rh–C5Me5": [130, 135]}, "zero_point_energy_eV": 6.408, "atoms_Å": "Rh 0.000 0.000 0.000; C 1.137 -2.836 -1.772; C 0.554 -2.398 -0.458; C 1.267 -1.957 0.694; C 2.761 -1.888 0.853; C 0.307 -1.669 1.719; C 0.630 -1.240 3.123; C -0.998 -1.935 1.197; C -2.290 -1.830 1.963; C -0.841 -2.400 -0.143; C -1.930 -2.759 -1.114; H 0.524 -2.482 -2.617; H 2.151 -2.432 -1.916; H 1.203 -3.938 -1.851; H 3.175 -2.815 1.294; H 3.259 -1.731 -0.116; H 3.055 -1.052 1.506; H 0.830 -2.102 3.787; H 1.519 -0.590 3.146; H -0.199 -0.666 3.565; H -3.136 -1.610 1.294; H -2.529 -2.764 2.508; H -2.248 -1.017 2.704; H -2.924 -2.684 -0.649; H -1.819 -3.791 -1.493; H -1.924 -2.081 -1.987; C -0.742 0.774 -1.526; O -1.063 1.568 -2.322; C 0.617 1.572 0.715; O 0.938 2.651 1.019"}}], "notes_on_the_results": {"doubts": ["ωB97M-V lies 0.32 eV outside the other functionals' range for e⁻ + Rh(C5Me5)(CO)2 → Rh(CO)2⁻ + C5Me5⁺ + e⁻, so the main value is unsure. In smaller compounds of transition metals where it did so, CCSD(T) usually lay towards the others.", "The methods disagree on the spin of Rh(CO)2⁺: the triplet is lower in ωB97M-V, by up to 0.08 eV. The relaxed Rh(CO)2⁺ is taken as the singlet in every method.", "The methods disagree on the spin of Rh(C5Me5)(CO): the triplet is lower in r²SCAN-D4, by up to 0.02 eV. The relaxed Rh(C5Me5)(CO) is taken as the singlet in every method."]}, "run_times": ["ωB97X-D3(BJ) relaxations of a neutral species, with its vibrations, and its single points in four functionals and with spin–orbit coupling, and its ions at that structure, its Hartree–Fock orbitals and its dipole in small fields, in PySCF, 2 runs (28 to 30 atoms): 2,702 to 3,103 s each on 16 vCPUs (AMD EPYC).", "search over the ions' shapes, conformers and spins, with the learned potential OrbMol-v2, 4 runs (5 to 30 atoms): 38 to 274 s each on 4 vCPUs (AMD EPYC).", "ωB97X-D3(BJ) relaxations of a cation, with its vibrations, and its single points in four functionals and with spin–orbit coupling, in PySCF, 2 runs (28 to 30 atoms): 1,833 to 5,557 s each on 16 vCPUs (AMD EPYC).", "ωB97X-D3(BJ) relaxations of an anion, with its vibrations, and its single points in four functionals and with spin–orbit coupling, in PySCF, 2 runs (28 to 30 atoms): 4,031 to 6,075 s each on 16 vCPUs (AMD EPYC, Intel Xeon).", "ωB97X-D3(BJ) relaxations of a neutral species, with its vibrations, and its single points in four functionals and with spin–orbit coupling, and its ions at that structure, its Hartree–Fock orbitals and its dipole in small fields, in PySCF, 2 runs (2 to 5 atoms): 21 to 1,090 s each on 4 vCPUs (AMD EPYC).", "ωB97X-D3(BJ) relaxations of a cation, with its vibrations, and its single points in four functionals and with spin–orbit coupling, in PySCF, 2 runs (2 to 5 atoms): 26 to 832 s each on 4 vCPUs (AMD EPYC).", "ωB97X-D3(BJ) relaxations of an anion, with its vibrations, and its single points in four functionals and with spin–orbit coupling, in PySCF (5 atoms): 536 s on 4 vCPUs (AMD EPYC).", "ωB97X-D3(BJ) relaxations of a neutral species, with its vibrations, and its single points in four functionals and with spin–orbit coupling, and its ions at that structure, its Hartree–Fock orbitals and its dipole in small fields, in PySCF (25 atoms): 2,127 s on 8 vCPUs (AMD EPYC).", "ωB97X-D3(BJ) relaxations of a cation, with its vibrations, and its single points in four functionals and with spin–orbit coupling, in PySCF (25 atoms): 1,708 s on 8 vCPUs (AMD EPYC).", "ωB97X-D3(BJ) relaxations of an anion, with its vibrations, and its single points in four functionals and with spin–orbit coupling, in PySCF (25 atoms): 1,566 s on 8 vCPUs (AMD EPYC).", "ωB97X-D3(BJ) relaxations of an anion, in PySCF (2 atoms): 14 s on 4 vCPUs (AMD EPYC)."]}